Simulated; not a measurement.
{"formula": "K2CuIn3Se6", "space_group": "C2/c", "property": "relaxed structure and formation energy", "method": {"name": "r²SCAN+rVV10", "program": "dft", "known_error": "On compounds with a large volume per atom in our tests, it missed measured formation enthalpies by 0.06 eV per atom and volumes by 1.7% on average. Its competing phases and elements may have used any of our builds. Put on one zero, their energies agreed within 0.13 meV per atom in nine of ten, but about one magnetic run in fifty ended in another state."}, "notes": ["A learned potential took the relaxation's first steps, and DFT finished it. No distortion of lower symmetry was looked for, except any that an order of spins or orbitals brings, so the crystal may be unstable against one.", "The hull is built from a list of measured and predicted phases of these elements, in the same method. Most of those were relaxed by a learned potential and then loosely by DFT, which in a few left the potential's cell as it was.", "In our tests the cohesive energies of 22 transition metals missed by 0.4 eV per atom on average, and a compound carries its elements' errors in proportion.", "A label such as K1 counts that element's sites, in the structure's order.", "The formation energy is relative to bcc K, fcc Cu, fcc In and trigonal Se.", "Our list of phases has no other structure of this formula, so none was compared.", "r²SCAN+rVV10 puts Cu's and Ag's filled d levels too high, so such a compound's gap is typically 0.6 to 1.1 eV too narrow, and can close."], "structure": {"cell": {"a": 11.464, "b": 11.473, "c": 21.231, "beta": 97.87}, "sites": [["K", "8f", 0.0696, 0.1747, 0.0838], ["K", "8f", 0.1538, 0.451, 0.4162], ["Cu", "8f", 0.25, 0.1869, 0.75], ["In", "4e", 0, 0.0613, 0.25], ["In", "4e", 0, 0.5647, 0.25], ["In", "8f", 0.0346, 0.1869, 0.8859], ["In", "8f", 0.2154, 0.437, 0.6138], ["Se", "8f", 0.061, 0.3217, 0.5381], ["Se", "8f", 0.1037, 0.4218, 0.1794], ["Se", "8f", 0.1247, 0.0595, 0.68], ["Se", "8f", 0.1395, 0.2042, 0.3206], ["Se", "8f", 0.1602, 0.3145, 0.82], ["Se", "8f", 0.1686, 0.0521, 0.962]], "relaxed_in": "r²SCAN+rVV10", "before_relaxation": {"source": "a measured one from the Crystallography Open Database", "space_group": "C2/c", "cell": {"a": 11.445, "b": 11.495, "c": 21.263, "beta": 97.68}, "sites": [["K", "8f", 0.0791, 0.1844, 0.0826], ["K", "8f", 0.1632, 0.4406, 0.4174], ["Cu", "8f", 0.2488, 0.1874, 0.75], ["In", "4e", 0, 0.061, 0.25], ["In", "4e", 0, 0.5635, 0.25], ["In", "8f", 0.0342, 0.1876, 0.8851], ["In", "8f", 0.2164, 0.4371, 0.6147], ["Se", "8f", 0.0756, 0.309, 0.5404], ["Se", "8f", 0.1019, 0.4243, 0.1793], ["Se", "8f", 0.1211, 0.058, 0.6795], ["Se", "8f", 0.137, 0.2011, 0.3208], ["Se", "8f", 0.1568, 0.3178, 0.8204], ["Se", "8f", 0.1812, 0.0665, 0.9599]]}}, "values": {"formation_energy_eV_per_atom": -0.911, "energy_above_hull_meV_per_atom": 8, "cohesive_energy_eV_per_atom": 3.42, "band_gap_eV": 1.11, "gap_is_direct": true, "least_direct_gap_eV": 1.11, "density_g_per_cm3": 4.61, "volume_Å3_per_atom": 28.81, "magnetic_order": "none", "dimensions_of_bonding": 3, "is_polar": false, "nearest_neighbours_Å": {"Cu–Se": 2.41, "In–Se": 2.58, "K–Se": 3.27}, "neighbours": {"K1 and K2": "7 Se at 3.27 to 3.80 Å [1 more Se at 4.53 to 4.54 Å]", "Cu": "4 Se (2 at 2.41 and 2 at 2.44 Å) [CuSe₄ tetrahedron, angles 104 to 119°]", "In1, In2, In3 and In4": "4 Se at 2.58 to 2.61 Å [InSe₄ tetrahedron, angles 102 to 116°]", "Se1 and Se6": "2 In at 2.58 to 2.59 Å (103° apart) and 3 K (2 at 3.27 to 3.28 and 1 at 3.80 Å)", "Se2, Se3, Se4 and Se5": "1 Cu at 2.41 to 2.44 Å, 2 In at 2.59 to 2.61 Å and 2 K at 3.36 to 3.48 Å"}, "shortest_distances_of_other_pairs_Å": {"K–In": 3.94}, "lowest_mixture_of_other_formulas": [{"formula": "KInSe2", "space_group": "I4/mcm", "share_of_atoms": 0.667, "formation_energy_eV_per_atom": -1.109, "structure_is_by_analogy": true}, {"formula": "CuInSe2", "space_group": "I-42d", "share_of_atoms": 0.333, "formation_energy_eV_per_atom": -0.537, "structure_is_from": "the Materials Project"}], "energy_above_that_mixture_meV_per_atom": 8}, "measured": ["Measured at an unlisted temperature: a = 11.445 Å, b = 11.495 Å, c = 21.263 Å and β = 97.68° (Ma et al., Inorganic Chemistry, 2003; COD 4313155). The relaxed volume is 0.2% smaller. In the measured cell, the relaxed fractional coordinates put every atom within 0.23 Å of its measured place.", "Measured: volume 28.88 Å³/atom (293 K, diffraction)."], "notes_on_the_results": {"notes": ["Through its 4 Se, Cu shares corners with 8 In. Through their 4 Se, In1 and In2 each share corners with 4 Cu and 4 In (In–Se–In 102°). Through their 4 Se, In3 and In4 each share corners with 2 Cu and 4 In (In–Se–In 102 to 103°). That count leaves out K.", "The KInSe₂ in the mixture lies 14 meV per atom below a measured form, which is in space group C2/c (COD 1526917).", "The relaxed crystal is itself among the listed phases, one from the Materials Project, and the Materials Project or the COD lists a sample in its space group.", "No moments survive from a start with parallel spins.", "The band gap is direct, at Γ."]}, "run_times": {"relaxation_and_ground_state": ["The learned potential PET-MAD, first guess at the structure, which DFT may not use (48 atoms): 8 s on 4 vCPUs (AMD EPYC).", "r²SCAN+rVV10 single point, 2 runs (48 atoms): 27 s (9 k-points, spin-polarised) and 74 s (32 k-points) on 16 vCPUs.", "r²SCAN+rVV10 relaxation (48 atoms, 9 k-points, 6 steps): 57 s on 16 vCPUs (Intel Xeon).", "r²SCAN+rVV10 single point with band energies, 2 runs (48 atoms, 9 k-points): 15 s (bands at 5 k-points) and 92 s (bands at 40 k-points) on 16 vCPUs.", "Together these used 71 vCPU-minutes."]}}